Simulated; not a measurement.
{"formula": "Pd4SnSi3", "space_group": "Pm", "property": "optical response and colour of a metal", "method": {"name": "r²SCAN", "program": "dft", "known_error": "In our tests on 21 metals, its reflectance near 633 nm missed the measured one by 4 percentage points in the median, but by 19 to 28 in copper, TiN and AuAl₂, and in an earlier test by 38 in VN."}, "notes": ["The spectrum is that of independent particles, without local fields or spin–orbit coupling. The free electrons' damping isn't calculated, but taken as 0.1 eV. The transitions between bands are smeared by 0.1 eV, and their lifetimes, which would smooth peaks and dips, are left out.", "A reflectance is a flat surface's at normal incidence, and the colour is that of its mirror reflection in daylight. They and ε are means over polarisations. The film is free-standing and has that mean ε, and the sunlight is AM1.5G. The sphere is far smaller than the wavelength, and a value for a range is a mean over photon energy.", "The lowest plasmon is taken as the first energy at which ε₁ rises through zero with an ε₂ under 2, or under 5 if that zero is sharp. The strongest peak of energy loss can lie far higher. Over 8 eV ε₁ often grazes zero, so the plasmon can be many eV wide, and another zero could have counted. Its energy hasn't been tested against measurement.", "The remaining notes are on the crystal's structure and ground state.", "r²SCAN puts grey tin, the reference for Sn, about 0.1 eV per atom too far below white tin, the metal (against the real difference in Mehl et al., arXiv:2010.07168). So a metal's formation energy can be about 0.1 eV too high for each Sn atom, as our fit to measured intermetallics also finds, with a wide scatter. That changes its energy above the hull only where elemental Sn is a competing phase."], "values": {"unscreened_plasma_energy_of_free_electrons_eV": 5.24, "least_unscreened_plasma_energy_over_polarisations_eV": 4.63, "polarisation_of_plasmon_and_onset": "in the direction in which the crystal conducts best", "lowest_plasmon_eV": 17.66, "interband_onset_eV": null, "reflectance_percent": {"450 nm": 52, "550 nm": 53, "633 nm": 52, "650 nm": 51}, "permittivity_at_633_nm": {"ε1": 3.3, "ε2": 21}, "interband_ε2": {"0.5 eV": 39, "0.75 eV": 23, "1 eV": 20, "1.25 eV": 18, "1.5 eV": 19, "2 eV": 20, "3 eV": 14, "5 eV": 8.3}, "colour_CIELAB": {"L*": 78, "a*": -1, "b*": 0, "C*": 1}, "sunlight_absorbed_by_an_opaque_piece_percent": 43, "daylight_through_a_10_nm_film_percent": 22, "width_of_hyperbolic_range_eV": 0.0, "absorption_of_a_small_sphere_in_water_um2_per_um3": {"400 to 700 nm": 14, "700 to 1350 nm": 6.7}, "mean_interband_ε2_from_800_to_2500_nm": 22}, "structure": {"cell": {"a": 5.751, "b": 3.552, "c": 6.268, "beta": 90.15}, "sites": [["Pd", "1a", 0, 0, 0], ["Pd", "1a", 0.4848, 0, 0.9009], ["Pd", "1b", 0.0099, 0.5, 0.4087], ["Pd", "1b", 0.4728, 0.5, 0.5473], ["Sn", "1a", 0.6705, 0, 0.2944], ["Si", "1a", 0.1703, 0, 0.6372], ["Si", "1b", 0.2986, 0.5, 0.1243], ["Si", "1b", 0.8065, 0.5, 0.7831]], "relaxed_in": "r²SCAN", "starting_structure": "a calculated one from the Open Quantum Materials Database"}, "ground_state": {"method": "r²SCAN", "program": "dft", "energy_above_hull_meV_per_atom": 48, "magnetic_order": "none"}, "notes_on_the_results": {"notes": ["The free electrons' plasma energy is 5.24 eV (5.7 along a, 5.3 along b and 4.6 along c). The plasmon is given for light polarised in the direction in which the crystal conducts best. That polarisation's ε₁ first rises through zero at 1.40 eV, but with an ε₂ of 17 that is too damped to count as a plasmon. The lowest zero that is sharp, or has little loss, is the plasmon at 17.66 eV.", "For light polarised in the direction in which the crystal conducts best, the ε₂ of the transitions between bands is already over 1 at 0.3 eV, the lowest energy that is looked at, so no onset is given. A clear window, in which it stays under 1 just above the plasmon, is looked for only where the plasmon lies under 5 eV.", "At 633 nm, depending on the polarisation, the reflectance runs from 48 to 55%, a contrast of 7 points.", "The absorption of a small sphere of it in water has no strong, clear peak between 0.5 and 5 eV, but rises to 61 μm² per μm³ by 5 eV. The sphere's plasmon needs ε₁ near −3.5 and a small ε₂.", "From 3.09 eV to 4.28 eV, ε₁ is negative for one polarisation and positive for another, and that is the widest of several such stretches. But to count as hyperbolic it has to be larger in size than ε₂ in both, and no such range is 0.05 eV wide. Within that stretch it comes nearest at 3.84 eV, where ε is −2.8 + 9.7i along b and 2.2 + 12i along c."]}, "run_times": {"this_property": ["r²SCAN single point with independent-particle optics (8 atoms, 450 k-points, 225-point k-mesh for the optics, 110 bands, k·p interpolation between the k-points): 1.9 min on 4 vCPUs (AMD EPYC)."]}}